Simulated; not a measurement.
{"series": "W adatoms on metals' bcc (211) faces", "what_changes": "the substrate's metal", "about": "These values are gathered from the members' own records, and the series may have further members that aren't given here. A pair of members is compared in the methods that have both. The methods disagree on it if two put it in opposite orders, each by more than any stated margin, and it's otherwise too close to tell if one is within that margin. Signs are counted likewise. A percentage is null where the mean size is within the margin. Agreement between methods doesn't show that they're right.", "quantities": [{"quantity": "barrier for hopping, in the easiest direction, in eV", "methods_and_checks": ["Plane-wave PAW in the DFT code. Sites and paths were searched on a learned potential that was corrected to each member's first method, and were converged in every semilocal one, while any hybrid's values are single points. A barrier for hopping is the highest saddle on the lowest route that was found from the adatom's lowest site to a copy of it, less that site's energy. On flat faces, mostly of metals, r²SCAN+rVV10's barriers have a median error of 26% against 87 measurements, which misses our mark of 20%."], "members": [{"member": "Mo(211)", "note": "Its own record lists a doubt, and the adatom is only metastable on the surface. A rearranged structure has an adsorption energy of -7.21 eV in r²SCAN+rVV10.", "r²SCAN+rVV10": 0.651, "PBEsol": 0.664, "RPBE": 0.638}, {"member": "W(211)", "note": "Its own record lists a doubt.", "PBEsol": 0.831, "r²SCAN+rVV10": 0.846, "RPBE": 0.807}], "agreement": {"margin": 0.02, "all methods": {"on_each_member's_sign": {"agree": 2, "disagree": 0}, "on_each_pair's_order": {"agree": 1, "disagree": 0}}, "PBEsol against r²SCAN+rVV10": {"on_each_member's_sign": {"agree": 2, "disagree": 0}, "on_each_pair's_order": {"agree": 1, "disagree": 0}, "mean_difference": -0.001, "mean_absolute_difference_as_percent_of_the_mean_size": 1.9, "mean_absolute_difference_in_changes_between_members_as_percent_of_their_mean_size": 14.4}, "RPBE against r²SCAN+rVV10": {"on_each_member's_sign": {"agree": 2, "disagree": 0}, "on_each_pair's_order": {"agree": 1, "disagree": 0}, "mean_difference": -0.026, "mean_absolute_difference_as_percent_of_the_mean_size": 3.5, "mean_absolute_difference_in_changes_between_members_as_percent_of_their_mean_size": 13.3}}}, {"quantity": "barrier for hopping, in any other direction, in eV", "methods_and_checks": ["Plane-wave PAW in the DFT code. Sites and paths were searched on a learned potential that was corrected to each member's first method, and were converged in every semilocal one, while any hybrid's values are single points. A barrier for hopping is the highest saddle on the lowest route that was found from the adatom's lowest site to a copy of it, less that site's energy. On flat faces, mostly of metals, r²SCAN+rVV10's barriers have a median error of 26% against 87 measurements, which misses our mark of 20%."], "members": [{"member": "Mo(211)", "note": "Its own record lists a doubt, and the adatom is only metastable on the surface. A rearranged structure has an adsorption energy of -7.21 eV in r²SCAN+rVV10.", "r²SCAN+rVV10": 2.727, "PBEsol": 2.745, "RPBE": 2.451}, {"member": "W(211)", "note": "Its own record lists a doubt.", "PBEsol": 3.234, "r²SCAN+rVV10": 3.075, "RPBE": 2.86}], "agreement": {"margin": 0.02, "all methods": {"on_each_member's_sign": {"agree": 2, "disagree": 0}, "on_each_pair's_order": {"agree": 1, "disagree": 0}}, "PBEsol against r²SCAN+rVV10": {"on_each_member's_sign": {"agree": 2, "disagree": 0}, "on_each_pair's_order": {"agree": 1, "disagree": 0}, "mean_difference": 0.0885, "mean_absolute_difference_as_percent_of_the_mean_size": 3.1, "mean_absolute_difference_in_changes_between_members_as_percent_of_their_mean_size": 40.5}, "RPBE against r²SCAN+rVV10": {"on_each_member's_sign": {"agree": 2, "disagree": 0}, "on_each_pair's_order": {"agree": 1, "disagree": 0}, "mean_difference": -0.246, "mean_absolute_difference_as_percent_of_the_mean_size": 8.5, "mean_absolute_difference_in_changes_between_members_as_percent_of_their_mean_size": 17.5}}}, {"quantity": "barrier for exchange with a surface atom, in eV", "methods_and_checks": ["Plane-wave PAW in the DFT code. Sites and paths were searched on a learned potential that was corrected to each member's first method, and were converged in every semilocal one, while any hybrid's values are single points. In an exchange the adatom takes a surface atom's place, and that atom becomes the adatom. On flat faces, mostly of metals, r²SCAN+rVV10's barriers have a median error of 26% against 87 measurements, which misses our mark of 20%."], "members": [{"member": "Mo(211)", "note": "Its own record lists a doubt, and the adatom is only metastable on the surface. A rearranged structure has an adsorption energy of -7.21 eV in r²SCAN+rVV10.", "r²SCAN+rVV10": 1.263, "PBEsol": 1.215, "RPBE": 1.115}, {"member": "W(211)", "note": "Its own record lists a doubt.", "PBEsol": 1.838, "r²SCAN+rVV10": 1.927, "RPBE": 1.772}], "agreement": {"margin": 0.02, "all methods": {"on_each_member's_sign": {"agree": 2, "disagree": 0}, "on_each_pair's_order": {"agree": 1, "disagree": 0}}, "PBEsol against r²SCAN+rVV10": {"on_each_member's_sign": {"agree": 2, "disagree": 0}, "on_each_pair's_order": {"agree": 1, "disagree": 0}, "mean_difference": -0.0685, "mean_absolute_difference_as_percent_of_the_mean_size": 4.3, "mean_absolute_difference_in_changes_between_members_as_percent_of_their_mean_size": 6.2}, "RPBE against r²SCAN+rVV10": {"on_each_member's_sign": {"agree": 2, "disagree": 0}, "on_each_pair's_order": {"agree": 1, "disagree": 0}, "mean_difference": -0.151, "mean_absolute_difference_as_percent_of_the_mean_size": 9.5, "mean_absolute_difference_in_changes_between_members_as_percent_of_their_mean_size": 1.1}}}, {"quantity": "adsorption energy, in eV", "methods_and_checks": ["Plane-wave PAW in the DFT code. Sites and paths were searched on a learned potential that was corrected to each member's first method, and were converged in every semilocal one, while any hybrid's values are single points. An adsorption energy is from the clean slab and the free atom, and is negative where the atom binds. Against 26 measured adsorption energies of metal atoms, nearly all on metals, r²SCAN+rVV10's median error is 26% (0.53 eV; always guessing the measured median gives 15%), and it binds too strongly in 21. That misses our mark of 10%."], "members": [{"member": "Mo(211)", "note": "Its own record lists a doubt, and the adatom is only metastable on the surface. A rearranged structure has an adsorption energy of -7.21 eV in r²SCAN+rVV10.", "r²SCAN+rVV10": -6.768, "PBEsol": -7.714, "RPBE": -6.305}, {"member": "W(211)", "note": "Its own record lists a doubt.", "PBEsol": -8.157, "r²SCAN+rVV10": -7.295, "RPBE": -6.77}], "agreement": {"margin": 0.02, "all methods": {"on_each_member's_sign": {"agree": 2, "disagree": 0}, "on_each_pair's_order": {"agree": 1, "disagree": 0}}, "PBEsol against r²SCAN+rVV10": {"on_each_member's_sign": {"agree": 2, "disagree": 0}, "on_each_pair's_order": {"agree": 1, "disagree": 0}, "mean_difference": -0.904, "mean_absolute_difference_as_percent_of_the_mean_size": 12.9, "mean_absolute_difference_in_changes_between_members_as_percent_of_their_mean_size": 15.9}, "RPBE against r²SCAN+rVV10": {"on_each_member's_sign": {"agree": 2, "disagree": 0}, "on_each_pair's_order": {"agree": 1, "disagree": 0}, "mean_difference": 0.494, "mean_absolute_difference_as_percent_of_the_mean_size": 7.0, "mean_absolute_difference_in_changes_between_members_as_percent_of_their_mean_size": 11.8}}}]}